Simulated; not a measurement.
{"formula": "CaAu3Ga", "space_group": "Pa-3", "property": "orbital make-up of the electronic states", "method": {"name": "r²SCAN, with Löwdin's projections of the states", "program": "our DFT code", "known_error": "In our tests on 61 crystals, our DFT code and VASP agreed within 0.05 eV on a centre and 1 point on a share nine times in ten, but another choice of orbitals often changes a share by 10 to 60% of itself, and typically moves a centre by 0.1 eV, or by 0.3 for an early metal's d and 0.7 for a metal's p."}, "notes": ["Our DFT code projects the states on free atoms' orbitals, made orthogonal by Löwdin's method, and our own script averages over energy, so counts and shares are approximate.", "A shell's centre is the mean energy of the middle 80% of its filled states, over all its element's atoms, and its marks are the means around their 10% and 90% points. Its count includes its share of the bonds, so a formally empty shell has one too.", "Energies are from the Fermi level, and states are counted down to −12 eV, or −17 for Ga 4s and Ga 4p. A shell may have gaps between its marks, so its centre is a mean and needn't be a level. Weight in a distant band can pull a mark far out, and the centre too.", "Densities of states are of both spins, and are converged to about 5%, except beside narrow peaks and in dips. Those at the Fermi level are averaged over about 0.1 eV, so beside a steep edge they take in its tail.", "The rest of the states lies in shells that aren't named, such as most elements' outer s, or in no orbital, as between the atoms. Most metals' empty p shells aren't projected on, so their neighbours' counts and shares take in part of that weight.", "The empty d shell of Ca is projected on for the shares, and not for the counts.", "The d shell of Ca is wide enough to take in part of the neighbours' states, so its weight at the Fermi level can be too high.", "These states are calculated without spin–orbit coupling, which would split Au 5d."], "values": {"filled_shells": {"Au 5d": {"electrons_per_atom": 9.7, "centre_eV": -4.8, "lower_mark_eV": -6.1, "upper_mark_eV": -3.3}, "Ga 4s": {"electrons_per_atom": 1.4, "centre_eV": -6.75, "lower_mark_eV": -9.3, "upper_mark_eV": -1.6}, "Ga 4p": {"electrons_per_atom": 2.6, "centre_eV": -3.66, "lower_mark_eV": -6.7, "upper_mark_eV": -0.7}}, "states_at_the_fermi_level_per_eV_per_atom": 0.32, "mean_states_per_eV_per_atom_in_ranges_from_the_fermi_level": {"−1.5 to 0 eV": 0.28, "−0.3 to 0 eV": 0.22, "0 to 0.3 eV": 0.37, "0 to 1.5 eV": 0.34}, "shares_at_the_fermi_level_percent": {"Ga 4p": 24, "Ca 3d": 23, "Au 5d": 10, "Ga 4s": 4, "the rest": 39}, "states_at_the_fermi_level_per_eV_per_atom_of_its_element": {"Ca 3d": 0.37, "Au 5d": 0.053, "Ga 4s": 0.07, "Ga 4p": 0.38}}, "structure": {"cell": {"a": 9.196}, "sites": [["Ca", "8c", 0.1103, 0.1103, 0.1103], ["Au", "24d", 0.0711, 0.737, 0.1327], ["Ga", "8c", 0.384, 0.384, 0.384]], "relaxed_in": "r²SCAN", "starting_structure": "a measured one from the Crystallography Open Database"}, "ground_state": {"method": "r²SCAN", "program": "our DFT code", "energy_above_hull_meV_per_atom": 0, "magnetic_order": "none"}, "notes_on_the_results": {"notes": ["Within 1.5 eV of the Fermi level the density of states, per eV and atom and averaged over about 0.1 eV, is highest (0.42) at +0.30 eV. Within 1.5 eV of the Fermi level it is lowest (0.18) at −0.35 eV."]}, "run_times": {"this_property": ["Our DFT code, r²SCAN single point with density of states, 2 runs (40 atoms, 4×4×4 k-mesh, 7×7×7 k-mesh for the density of states): 75 to 89 s each on 16 vCPUs (AMD EPYC).", "Of these, the runs added for the analysis of the shells (methods run: r²SCAN) used 24 vCPU-minutes.", "Of these, the runs added for the analysis of the Fermi level (methods run: r²SCAN) used 20 vCPU-minutes.", "A calculation may also rest on runs that weren't added for it."]}}